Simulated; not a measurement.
{"property": "hyperfine couplings of a paramagnetic defect, as ESR and ENDOR would see them", "host": "silicon", "formula": "Si", "defect": "Au on a site of Si next to C on a site of Si", "symbol": "Au_Si–C_Si", "charge": 0, "spin_S": "1/2", "method": "Every coupling is calculated by DFT, and not measured, in the plane-wave PAW program VASP 6.6.1 (a patched build), with the tensors as in Szász, Hornos, Marsman and Gali (Phys. Rev. B 88, 075202). Each is under its method's name: the screened hybrid HSE06; DD-PBE0, an unscreened hybrid with a share of 1/ε∞ = 0.089 of exact exchange (with ε∞ from HSE06 in our DFT code); the meta-GGA r²SCAN; or the GGA PBEsol. With less exact exchange a trapped carrier tends to spread further. The cell has 216 sites, on r²SCAN's lattice from our DFT code, with the Γ point alone, a cutoff of 400 eV and the PAW files Au, C and Si_GW. The starting structure and the spin came from an earlier search over sites, shapes and spins, in r²SCAN and HSE06 in our DFT code. HSE06 relaxed it at that spin, aiming at forces under 0.05 eV/Å. Each method was then made self-consistent at that one structure and spin, from HSE06's orbitals. To show the one k-point's error, which is probably smaller in the hybrids, PBEsol was also run on a 2×2×2 Monkhorst–Pack mesh. The contact term includes VASP's perturbative term for the core's polarisation at Au and C, which VASP finds with a GGA's potential in every method. It leaves out the frozen core's polarisation at Si. No quadrupole coupling is given for Au, as the field gradient there depends too much on the PAW file or on spin–orbit coupling. The calculation is scalar-relativistic, with no spin–orbit coupling, and so has no g shift and no orbital term. It has no vibrations either. Nuclear spins, moments and abundances are from EasySpin's table, after Stone (IAEA INDC(NDS)-0658 and 0650).", "lab_check": "For transition-metal guests' own nuclei, the method missed its check against 28 measured couplings: HSE06's median error in a coupling's size was 39%, with 8 within 30%. DD-PBE0's was 39%, r²SCAN's 51% and PBEsol's 48%. Even the 16 d³ and d⁵ ions of V to Fe, which have little orbital moment, were all too small in size in HSE06, by 30 to 57%. The 5 d⁷ and d⁸ ions of Co, Ni and Cu, whose orbital term is left out, were all too large, by 15 to 216%. For nuclei other than transition-metal guests' own, the method passed its check against 73 measured couplings of 45 centres: HSE06's median error in a coupling's size was 7%, with 65 within 30%. DD-PBE0's was 7%, r²SCAN's 10% and PBEsol's 19%. HSE06's median error in 16 measured quadrupole couplings' sizes was 8%, and 58 of 71 centres had the point group of their source's model. Signs weren't checked, and many of the measured values were read from abstracts or from others' tables. Another 8 measured centres have no finished calculation.", "known_error": "In tests in HSE06 on a few centres, the largest coupling of the atom with the most spin changed by up to 7% in a cell twice as large (5 centres, in SiC, AlN, Si₃N₄ and HfO₂), by up to 3% with a higher cutoff and finer grids (9 centres), and by under 1% when relaxed further (10). In the first two of those tests, weaker couplings changed by up to 11% and 6%. All of those were at the Γ point. For five more centres in smaller cells of InGaZnO₄, In₂O₃ and ZnO, three of them at a mean-value point, the higher cutoff and finer grids changed none by over 4%. In narrower gaps the spin reaches further, and the errors are larger: for Se⁺ in Si, in PBEsol, 512 sites on a mesh changed the nearest Si's coupling by about 20%, and a weaker one by over a factor of two. Each PAW file was tested on a few small radicals or free ions, against all-electron X2C in PySCF in the same functional, with the coupling's operator by our own code. Each isotope below has VASP's error in a for the worst test with s-like spin, and for the worst with pure p or d spin, whose a comes from polarisation alone, where there was such a test. Those errors are percentages of the all-electron HSE06 value, and a positive one lies on the side away from zero. With p or d spin, much of r²SCAN's and PBEsol's difference from HSE06 in a is this error in the core's treatment, so b and the atoms' spins compare the functionals more fairly. The field gradients weren't tested in that way. Quadrupole couplings of B, Zn, Ga, Ge and In may be somewhat off. Searching 61 defects again, with three times the random moves, found a lower state at 7 of their 183 stable charges (4%).", "definitions": "Couplings are for H = S·A·I, with the state's whole spin S, and include the sign of the isotope's magnetic moment. The isotropic part a is the contact term. The axial part b is half of the dipolar principal value of largest size, so an axial tensor has a + 2b along its axis and a − b across it. At g = 2, 28.0 MHz splits a line by 1 mT. Vzz is the electric field gradient's principal value of largest size, and η is |Vxx − Vyy|/|Vzz|. In the methods other than HSE06, b and Vzz are from the principal values whose axes lie nearest to HSE06's. An atom's spin is the net spin, in electrons, of all the space that is nearer to it than to any other atom, so a vacancy's is shared among its neighbours. The parts by angular momentum are those within its PAW sphere, which misses much of a diffuse orbital and can take in some of a neighbour's. Places are in Å from the defect's middle. They and the axes are in the Cartesian frame of the primitive cell below. A small v is a vacancy.", "notes": ["In PBEsol on the mesh a level is partly filled, or a filled one lies above an empty one, so there the state isn't a gapped ground state at this spin.", "Spin lies in the d shell of Au. Except in high-spin d⁵ and octahedral d³, the missing orbital term can change its couplings by up to a factor of three, or even their sign."], "structure_in_HSE06": {"in_words": "One Au lies 0.45 Å from a 4-fold site of Si, with 1 C at 2.23 Å and 3 Si at 2.47 to 2.52 Å. One C lies 0.31 Å from a 4-fold site of Si, with 3 Si at 1.93 Å and 1 Au at 2.23 Å. Those two atoms are 2.23 Å apart.", "atoms_as_element_x_y_z_spin": ["Au 0.66 -0.64 0.64 0.18", "C -0.66 0.64 -0.64 0.01", "Si -1.70 1.67 0.62 0.00", "Si -1.70 -0.63 -1.67 0.00", "Si 0.61 1.67 -1.67 0.01", "Si 2.30 0.34 2.20 0.06", "Si 2.30 -2.20 -0.34 0.06", "Si -0.42 -2.25 2.25 0.28"]}, "spin_on_all_atoms_by_element": {"HSE06": {"Au": 0.18, "C": 0.01, "Si": 0.81}, "DD-PBE0": {"Au": 0.17, "C": 0.02, "Si": 0.82}, "r²SCAN": {"Au": 0.17, "C": 0.01, "Si": 0.82}, "PBEsol": {"Au": 0.15, "C": 0.02, "Si": 0.83}, "PBEsol on the mesh": {"Au": 0.16, "C": 0.02, "Si": 0.82}}, "isotopes": {"¹⁹⁷Au": {"I": "3/2", "γ/2π_MHz/T": 0.741, "Q_barn": 0.547, "natural_abundance_percent": 100.0, "tests_on_radicals": {"with pure d spin": {"all_electron_a_in_HSE06_MHz": -179, "VASP's_error_percent": {"HSE06": -9, "PBEsol": 14}}, "with s-like spin": {"all_electron_a_in_HSE06_MHz": 2786, "VASP's_error_percent": {"HSE06": 5, "r²SCAN": 8, "PBEsol": 12}}, "VASP's_error_in_b_in_HSE06_percent": 25}}, "¹³C": {"I": "1/2", "γ/2π_MHz/T": 10.708, "natural_abundance_percent": 1.07, "tests_on_radicals": {"with s-like spin": {"all_electron_a_in_HSE06_MHz": 288, "VASP's_error_percent": {"HSE06": 1, "r²SCAN": 9, "PBEsol": 5}}, "with pure p spin": {"all_electron_a_in_HSE06_MHz": 83.2, "VASP's_error_percent": {"HSE06": 5, "r²SCAN": 40, "PBEsol": 19}}, "VASP's_error_in_b_in_HSE06_percent": 3}}, "²⁹Si": {"I": "1/2", "γ/2π_MHz/T": -8.465, "natural_abundance_percent": 4.6832, "tests_on_radicals": {"with s-like spin": {"all_electron_a_in_HSE06_MHz": -416, "VASP's_error_percent": {"HSE06": 1, "r²SCAN": -5, "PBEsol": 2}}, "with pure p spin": {"all_electron_a_in_HSE06_MHz": -145, "VASP's_error_percent": {"HSE06": 3, "r²SCAN": -15, "PBEsol": 8}}, "VASP's_error_in_b_in_HSE06_percent": -1}}}, "about_the_shells": "No symmetry was imposed on the runs. The approximate point group has those of the crystal's operations that keep the nearby atoms within 0.07 Å (0.2 Å in a flexible network, if its bonds match), and the main spins and their couplings within 15%, in HSE06 or on a mesh if one was run. Spins and tensors are averaged over it, since the supercell and its k-point often have less symmetry than the defect. Where they split like nuclei by more than that, the group found is too low. A shell is the nuclei of one element that lie about as far from the defect's middle and whose principal values match within about 5% of the largest, by symmetry or by chance. Its values are their mean, and its place, neighbours and axis are those of one of them. Only the defect's own atoms, those with the most spin and the most strongly coupled are given, and none that lies nearly as close to the defect's image in the next cell. The values are for one frozen structure, whose spin can be gathered on fewer atoms than ESR finds. A real centre that hops or tunnels between like distortions shows their average, and one on another of the host's sites may differ.", "approximate_point_group": "Cs", "shells": [{"nucleus": "¹⁹⁷Au", "count": 1, "role": "the defect's own", "place_Å": "0.66 -0.64 0.64", "from_the_nearest_atom_with_the_most_spin_Å": 2.52, "neighbours": "1 C at 2.23 Å and 3 Si at 2.47 to 2.52 Å", "spin_on_each_atom": {"HSE06": 0.177, "DD-PBE0": 0.167, "r²SCAN": 0.169, "PBEsol": 0.15, "PBEsol on the mesh": 0.156}, "spin_in_its_sphere_in_HSE06": {"s": -0.003, "p": 0.068, "d": 0.053}, "isotropic_a_MHz": {"HSE06": -39.9, "DD-PBE0": -29.6, "r²SCAN": -47.4, "PBEsol": -15.3, "PBEsol on the mesh": -16.3}, "core's_part_of_a_in_HSE06_MHz": -7.64, "axial_b_MHz": {"HSE06": 16.6, "DD-PBE0": 15.3, "r²SCAN": 15.6, "PBEsol": 13.4, "PBEsol on the mesh": 11.1}, "principal_values_in_HSE06_MHz": [-57.9, -55.1, -6.59], "axis_of_b_in_HSE06": "0.71 0.50 -0.50"}, {"nucleus": "¹³C", "count": 1, "role": "the defect's own", "place_Å": "-0.66 0.64 -0.64", "from_the_nearest_atom_with_the_most_spin_Å": 4.08, "neighbours": "3 Si at 1.93 Å and 1 Au at 2.23 Å", "spin_on_each_atom": {"HSE06": 0.015, "DD-PBE0": 0.017, "r²SCAN": 0.015, "PBEsol": 0.019, "PBEsol on the mesh": 0.018}, "spin_in_its_sphere_in_HSE06": {"s": -0.001, "p": 0.005}, "isotropic_a_MHz": {"HSE06": -4.76, "DD-PBE0": -3.52, "r²SCAN": -2.58, "PBEsol": -2.19, "PBEsol on the mesh": -2.35}, "core's_part_of_a_in_HSE06_MHz": -1.14, "axial_b_MHz": {"HSE06": 2.15, "DD-PBE0": 2.12, "r²SCAN": 2.31, "PBEsol": 2.01, "PBEsol on the mesh": 1.47}, "principal_values_in_HSE06_MHz": [-7.46, -6.37, -0.45], "axis_of_b_in_HSE06": "0.61 0.56 -0.56"}, {"nucleus": "²⁹Si", "count": 1, "role": "the one with the most spin in HSE06", "place_Å": "-0.42 -2.25 2.25", "neighbours": "3 Si at 2.35 Å and 1 Au at 2.52 Å", "spin_on_each_atom": {"HSE06": 0.28, "DD-PBE0": 0.252, "r²SCAN": 0.267, "PBEsol": 0.212, "PBEsol on the mesh": 0.193}, "spin_in_its_sphere_in_HSE06": {"s": 0.022, "p": 0.105}, "isotropic_a_MHz": {"HSE06": -181, "DD-PBE0": -157, "r²SCAN": -184, "PBEsol": -132, "PBEsol on the mesh": -130}, "axial_b_MHz": {"HSE06": -33.5, "DD-PBE0": -30.1, "r²SCAN": -31.5, "PBEsol": -25.3, "PBEsol on the mesh": -22.4}, "principal_values_in_HSE06_MHz": [-248, -148, -147], "axis_of_b_in_HSE06": "0.60 0.56 -0.56"}, {"nucleus": "²⁹Si", "count": 2, "place_Å": "2.30 -2.20 -0.34", "from_the_nearest_atom_with_the_most_spin_Å": 3.75, "neighbours": "3 Si at 2.34 to 2.40 Å and 1 Au at 2.47 Å", "spin_on_each_atom": {"HSE06": 0.062, "DD-PBE0": 0.059, "r²SCAN": 0.063, "PBEsol": 0.054, "PBEsol on the mesh": 0.066}, "spin_in_its_sphere_in_HSE06": {"s": 0.004, "p": 0.019, "d": 0.002}, "isotropic_a_MHz": {"HSE06": -30.5, "DD-PBE0": -27.3, "r²SCAN": -35.3, "PBEsol": -23.6, "PBEsol on the mesh": -39.4}, "axial_b_MHz": {"HSE06": -7.1, "DD-PBE0": -6.6, "r²SCAN": -6.96, "PBEsol": -5.82, "PBEsol on the mesh": -6.62}, "principal_values_in_HSE06_MHz": [-44.7, -24.3, -22.5], "axis_of_b_in_HSE06": "0.71 -0.37 -0.60"}, {"nucleus": "²⁹Si", "count": 2, "place_Å": "-3.19 -4.97 2.26", "from_the_nearest_atom_with_the_most_spin_Å": 3.88, "neighbours": "4 Si at 2.35 to 2.37 Å", "spin_on_each_atom": {"HSE06": 0.034, "DD-PBE0": 0.034, "r²SCAN": 0.035, "PBEsol": 0.034, "PBEsol on the mesh": 0.03}, "spin_in_its_sphere_in_HSE06": {"s": 0.003, "p": 0.014, "d": 0.001}, "isotropic_a_MHz": {"HSE06": -24.1, "DD-PBE0": -23.1, "r²SCAN": -28.1, "PBEsol": -24.3, "PBEsol on the mesh": -24.1}, "axial_b_MHz": {"HSE06": -4.69, "DD-PBE0": -4.67, "r²SCAN": -4.77, "PBEsol": -4.5, "PBEsol on the mesh": -3.71}, "principal_values_in_HSE06_MHz": [-33.5, -19.7, -19.1], "axis_of_b_in_HSE06": "0.61 0.58 -0.54"}, {"nucleus": "²⁹Si", "count": 2, "place_Å": "3.59 -0.88 -1.79", "from_the_nearest_atom_with_the_most_spin_Å": 5.86, "neighbours": "4 Si at 2.35 to 2.38 Å", "spin_on_each_atom": {"HSE06": 0.034, "DD-PBE0": 0.034, "r²SCAN": 0.033, "PBEsol": 0.033, "PBEsol on the mesh": 0.031}, "spin_in_its_sphere_in_HSE06": {"s": 0.002, "p": 0.011, "d": 0.002}, "isotropic_a_MHz": {"HSE06": -19.9, "DD-PBE0": -18.5, "r²SCAN": -21.8, "PBEsol": -18.2, "PBEsol on the mesh": -20.0}, "axial_b_MHz": {"HSE06": -4.08, "DD-PBE0": -3.97, "r²SCAN": -3.95, "PBEsol": -3.73, "PBEsol on the mesh": -3.23}, "principal_values_in_HSE06_MHz": [-28.0, -16.3, -15.3], "axis_of_b_in_HSE06": "0.60 0.55 -0.58"}, {"nucleus": "²⁹Si", "count": 1, "place_Å": "-0.47 -4.99 4.98", "from_the_nearest_atom_with_the_most_spin_Å": 3.87, "neighbours": "4 Si at 2.36 Å", "spin_on_each_atom": {"HSE06": 0.022, "DD-PBE0": 0.022, "r²SCAN": 0.023, "PBEsol": 0.022, "PBEsol on the mesh": 0.02}, "spin_in_its_sphere_in_HSE06": {"s": 0.002, "p": 0.009, "d": 0.001}, "isotropic_a_MHz": {"HSE06": -14.1, "DD-PBE0": -13.0, "r²SCAN": -16.7, "PBEsol": -11.8, "PBEsol on the mesh": -13.9}, "axial_b_MHz": {"HSE06": -3.16, "DD-PBE0": -3.21, "r²SCAN": -3.31, "PBEsol": -3.14, "PBEsol on the mesh": -2.6}, "principal_values_in_HSE06_MHz": [-20.4, -11.0, -10.7], "axis_of_b_in_HSE06": "0.59 0.57 -0.57"}, {"nucleus": "²⁹Si", "count": 2, "place_Å": "4.96 -2.26 -3.17", "from_the_nearest_atom_with_the_most_spin_Å": 7.63, "neighbours": "4 Si at 2.35 to 2.38 Å", "spin_on_each_atom": {"HSE06": 0.016, "DD-PBE0": 0.017, "r²SCAN": 0.017, "PBEsol": 0.017, "PBEsol on the mesh": 0.017}, "spin_in_its_sphere_in_HSE06": {"s": 0.001, "p": 0.006, "d": 0.001}, "isotropic_a_MHz": {"HSE06": -11.5, "DD-PBE0": -11.5, "r²SCAN": -13.7, "PBEsol": -13.2, "PBEsol on the mesh": -14.9}, "axial_b_MHz": {"HSE06": -2.1, "DD-PBE0": -2.08, "r²SCAN": -2.08, "PBEsol": -2.01, "PBEsol on the mesh": -1.69}, "principal_values_in_HSE06_MHz": [-15.7, -9.64, -9.22], "axis_of_b_in_HSE06": "0.64 -0.43 -0.63"}], "agreement_between_methods": {"about": "Each is against HSE06. The overlap is 1 − Σ|s − s′|/Σ(|s| + |s′|) over all atoms, and is 1 where their spins are the same. The counts and the mean are over the shells above that have a principal value of 5 MHz or more in HSE06, and the mean is of the changes' sizes, in the principal value whose axis lies nearest to that of HSE06's largest.", "DD-PBE0": {"overlap_of_the_atoms'_spins": 0.96, "shells_with_the_same_sign_of_a": "8 of 8", "same_strongest_shell": true, "mean_change_in_the_largest_principal_value_percent": 10}, "r²SCAN": {"overlap_of_the_atoms'_spins": 0.96, "shells_with_the_same_sign_of_a": "8 of 8", "same_strongest_shell": true, "mean_change_in_the_largest_principal_value_percent": 12}, "PBEsol": {"overlap_of_the_atoms'_spins": 0.89, "shells_with_the_same_sign_of_a": "8 of 8", "same_strongest_shell": true, "mean_change_in_the_largest_principal_value_percent": 21}}, "host_crystal": {"space_group": "Fd-3m", "primitive_cell_Å": ["0.0000 2.7221 -2.7221", "-2.7221 -2.7221 0.0000", "0.0000 2.7221 2.7221"], "supercell_matrix": [[-3, -6, -3], [-3, 0, 3], [-3, 0, -3]], "nearest_image_Å": 16.3}, "run_times": ["a rough start in PBEsol or PBEsol+U, an HSE06 relaxation, and the couplings in HSE06 and then in the three other methods, and in PBEsol on a mesh, in VASP (216 atoms): 6,189 s on 32 vCPUs (Intel Xeon)."]}